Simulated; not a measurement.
{"material": "V₂AlC on GaP(001)", "family": "metallic compounds on III–V and II–VI semiconductors", "design": {"semiconductor": "GaP", "face": "(001)", "contact": "V2AlC"}, "name": "V₂AlC on GaP(001)", "semiconductor": "GaP", "semiconductor_face": "(001)", "contact": "V2AlC", "contact_structure": "MAX phase", "contact_space_group": "P6_3/mmc", "spin": "none, so any magnetic order is left out", "terminating_element": null, "segregated_element": null, "method": "Periodic cells of alternating semiconductor and contact, each with two interfaces and its own orientation of the contact, which takes the strain. The learned potential PET-MAD chose each cell's endings and arrangement. Our DFT code then relaxed all but the semiconductor's middle in r²SCAN (PAW, 480 eV). A barrier joins r²SCAN's Fermi level to the bulk's HSE06 band edges through the electrostatic potential in that middle, with spin–orbit coupling in the valence edge. It and the interface energy are means of the cell's two interfaces. The interface energy is against the bulk semiconductor and the strained contact, whose strain energy is the learned potential's, at the chemical potentials given, and against the pure element for any added atoms. A relaxation has settled once its forces are under 0.12 eV/Å and the next step promises under 0.03 eV, or once they are under 0.35 eV/Å and two steps have gained under 0.03 eV.", "check_against_measurements": {"summary": "This method failed its comparison with measurements on such contacts. Against 47 published barriers of cleanly laid contacts on III–V crystals, nearly all pure metals and two on an antimony-covered face, it was 0.30 eV off (root mean square), and 0.19 eV too low on average. The difference between two contacts on one crystal was 0.22 eV off, which is worse than the 0.17 eV of predicting none, though the difference between two semiconductors under one metal did beat that. These compounds, the ordered alloys and interface energies are unchecked. So these values are this method's, and aren't known to be a real contact's.", "properties": {}}, "notes": ["every interface is clean and at 0 K; the search lets the outer 3 to 4 Å of each crystal mix, which for a reactive metal can take up most or all of the contact, as that may be only 11 Å thick", "the search is short and can miss the lowest arrangement, and the barriers have no image lowering or band bending", "the k-mesh is shifted to leave out the zone's centre, so states at a band's very edge aren't sampled; a negative barrier means that the Fermi level lies in the band, and its size is rough", "VASP supplied the band edges' small steps from the k-mesh to the true extrema, and the spin–orbit shift"], "caution": "Some of these results are doubtful; see the notes after them.", "electron_barrier_eV": 1.11, "hole_barrier_eV": 1.12, "hse06_band_gap_eV": 2.23, "interface_energy_J_per_m2": 0.81, "values_are": "means over the cells", "cells_without_a_result": 0, "barrier_standard_error_eV": 0.08, "barrier_standard_error_is": "from the 0.14 eV by which such a contact's cells usually scatter", "chemical_potentials_against_the_elements_eV": {"Ga": -0.53, "P": -0.53, "V": -0.41, "Al": -0.82, "C": -0.82}, "cells": [{"contact_face": "(0001)", "contact_strains_percent": [-0.0, -3.8], "area_angstrom2": 104.0, "formula": "C45Al30Ga56P64V93", "electron_barrier_eV": 1.02, "hole_barrier_eV": 1.22, "interface_energy_J_per_m2": 0.93, "depth_of_the_deepest_atom_whose_bonding_differs_from_the_bulks_angstrom": 4.0, "k_mesh": [4, 2, 1], "largest_force_eV_per_angstrom": 0.114, "relaxation_settled": true, "thickest_mixed_layer_angstrom": 0.6, "contact_atoms": 168, "contact_atoms_over_3.6_angstrom_from_the_semiconductors": 108, "structure_from_the_learned_potential": {"lattice_angstrom": [[3.854, 7.707, 0.0], [-11.561, 3.854, 0.0], [-0.495, 0.657, 41.257]], "species": ["V", "V", "V", "V", "V", "V", "V", "V", "V", "V", "V", "V", "V", "V", "V", "C", "C", "C", "C", "C", "C", "C", "C", "C", "C", "C", "C", "C", "C", "C", "V", "V", "V", "V", "V", "V", "V", "V", "V", "V", "V", "V", "V", "V", "V", "P", "P", "P", "P", "P", "P", "P", "V", "Ga", "V", "Ga", "Ga", "Ga", "Ga", "Ga", "Ga", "P", "P", "P", "P", "P", "P", "P", "Ga", "Ga", "Ga", "Ga", "Ga", "Ga", "Ga", "P", "P", "P", "P", "P", "P", "P", "Ga", "Ga", "Ga", "Ga", "Ga", "Ga", "Ga", "P", "P", "P", "P", "P", "P", "P", "Ga", "Ga", "Ga", "Ga", "Ga", "Ga", "Ga", "P", "P", "P", "P", "P", "P", "P", "Ga", "Ga", "Ga", "Ga", "Ga", "Ga", "Ga", "P", "P", "P", "P", "P", "P", "P", "Ga", "Ga", "Ga", "Ga", "Ga", "Ga", "Ga", "P", "P", "P", "P", "P", "P", "P", "Ga", "Ga", "Ga", "Ga", "Ga", "Ga", "Ga", "P", "P", "P", "P", "P", "P", "P", "Ga", "Ga", "Ga", "Ga", "Ga", "Ga", "Ga", "P", "V", "P", "P", "P", "P", "P", "P", "P", "V", "V", "V", "V", "V", "V", "V", "V", "V", "V", "V", "V", "V", "V", "V", "C", "C", "C", "C", "C", "C", "C", "C", "C", "C", "C", "C", "C", "C", "C", "V", "V", "V", "V", "V", "V", "V", "V", "V", "V", "V", "V", "V", "V", "V", "Al", "Al", "Al", "Al", "Al", "Al", "Al", "Al", "Al", "Al", "Al", "Al", "Al", "Al", "Al", "V", "V", "V", "V", "V", "V", "V", "V", "V", "V", "V", "V", "V", "V", "V", "C", "C", "C", "C", "C", "C", "C", "C", "C", "C", "C", "C", "C", "C", "C", "V", "V", "V", "V", "V", "V", "V", "V", "V", "V", "V", "V", "V", "V", "V", "Al", "Al", "Al", "Al", "Al", "Al", "Al", "Al", "Al", "Al", "Al", "Al", "Al", "Al", "Al"], "cartesian_positions_angstrom": [[-11.198, 3.874, -14.445], [0.092, 4.932, -14.44], [-8.362, 4.145, -14.425], [-2.958, 9.554, -14.423], [-1.446, 7.271, -14.424], [1.382, 7.52, -14.421], [-4.298, 6.972, -14.415], [-9.907, 6.482, -14.425], [-1.189, 2.384, -14.411], [-4.005, 2.13, -14.384], [-5.841, 9.261, -14.391], [-8.638, 9.026, -14.396], [-2.698, 4.646, -14.381], [-5.54, 4.402, -14.372], [-7.102, 6.712, -14.378], [-9.832, 4.795, -13.331], [-1.089, 0.728, -13.305], [-4.464, 10.212, -13.3], [-4.174, 5.356, -13.284], [-2.914, 7.936, -13.274], [-0.09, 8.218, -13.265], [1.464, 5.894, -13.275], [-1.348, 5.617, -13.26], [0.188, 3.322, -13.269], [-7.281, 9.963, -13.254], [-7.023, 5.089, -13.232], [-8.572, 7.399, -13.234], [-5.474, 2.785, -13.201], [-5.755, 7.63, -13.206], [-2.63, 3.052, -13.187], [0.292, 1.643, -12.227], [-0.003, 6.569, -12.21], [-4.361, 8.612, -12.192], [-2.845, 6.297, -12.2], [-7.027, 3.436, -12.152], [2.893, 6.828, -12.146], [1.51, 4.271, -12.155], [-2.543, 1.423, -12.124], [-8.542, 5.721, -12.083], [-5.649, 5.996, -12.068], [-4.094, 3.745, -12.047], [-1.532, 8.89, -12.079], [-5.915, 10.913, -12.069], [-1.203, 3.963, -12.031], [-7.24, 8.279, -12.026], [-0.903, 2.156, -10.384], [-3.99, 2.066, -10.289], [-7.226, 6.525, -10.288], [-3.766, 9.768, -10.249], [-3.722, 5.391, -10.262], [0.139, 5.431, -10.238], [-7.689, 9.77, -10.158], [-10.657, 4.316, -9.963], [-9.816, 6.768, -9.963], [-8.371, 4.387, -9.86], [-1.824, 5.594, -8.874], [-5.7, 9.686, -8.812], [-1.946, 9.517, -8.816], [-5.541, 5.766, -8.832], [1.965, 5.756, -8.734], [-2.285, 1.921, -8.586], [-9.635, 4.016, -7.624], [-9.611, 7.629, -7.549], [-5.814, 3.817, -7.517], [-1.892, 7.586, -7.53], [-5.694, 7.721, -7.507], [1.879, 7.681, -7.42], [-1.965, 3.839, -7.355], [0.023, 0.024, -6.137], [0.054, 3.839, -6.132], [-7.744, 3.877, -6.142], [-7.688, 7.694, -6.17], [-0.036, 7.689, -6.082], [-3.911, 3.867, -6.079], [-3.802, 7.706, -6.119], [0.0, 1.927, -4.769], [0.0, 5.781, -4.769], [-7.708, 5.781, -4.769], [-7.708, 9.634, -4.769], [-3.854, 1.927, -4.769], [-3.854, 5.781, -4.769], [-3.854, 9.634, -4.769], [-5.781, 9.634, -3.406], [-9.634, 5.781, -3.406], [-1.927, 9.634, -3.406], [-5.781, 5.781, -3.406], [1.927, 5.781, -3.406], [-1.927, 1.927, -3.406], [-1.927, 5.781, -3.406], [-9.634, 3.854, -2.044], [1.927, 3.854, -2.044], [-5.781, 3.854, -2.044], [-5.781, 7.708, -2.044], [1.927, 7.708, -2.044], [-1.927, 3.854, -2.044], [-1.927, 7.708, -2.044], [-3.854, 7.708, -0.681], [-7.708, 3.854, -0.681], [0.0, 7.708, -0.681], [-3.854, 3.854, -0.681], [-7.708, 7.708, -0.681], [3.854, 7.708, -0.681], [0.0, 3.854, -0.681], [-3.854, 9.634, 0.681], [-7.708, 5.781, 0.681], [-3.854, 1.927, 0.681], [-3.854, 5.781, 0.681], [-7.708, 9.634, 0.681], [0.0, 1.927, 0.681], [0.0, 5.781, 0.681], [-1.927, 5.781, 2.044], [-1.927, 9.634, 2.044], [1.927, 5.781, 2.044], [-1.927, 1.927, 2.044], [-5.781, 5.781, 2.044], [-5.781, 9.634, 2.044], [-9.634, 5.781, 2.044], [-1.927, 7.708, 3.406], [-5.781, 3.854, 3.406], [1.927, 7.708, 3.406], [-1.927, 3.854, 3.406], [-5.781, 7.708, 3.406], [-9.634, 3.854, 3.406], [1.927, 3.854, 3.406], [0.0, 3.854, 4.769], [0.0, 7.708, 4.769], [-7.708, 7.708, 4.769], [3.854, 7.708, 4.769], [-3.854, 3.854, 4.769], [-3.854, 7.708, 4.769], [-7.708, 3.854, 4.769], [0.02, 5.794, 6.139], [-3.875, 1.917, 6.164], [-7.709, 9.639, 6.121], [-0.006, 1.939, 6.109], [-3.856, 5.779, 6.144], [-3.853, 9.618, 6.168], [-7.703, 5.768, 6.123], [-9.642, 5.798, 7.443], [-1.914, 1.985, 7.475], [-1.911, 5.839, 7.477], [-5.809, 9.641, 7.495], [1.952, 5.798, 7.498], [-5.792, 5.706, 7.497], [-1.938, 9.564, 7.567], [-5.849, 7.669, 8.809], [1.997, 7.768, 8.825], [-1.882, 3.935, 8.822], [-9.723, 3.906, 8.827], [-9.56, 7.696, 8.825], [-5.834, 3.773, 8.901], [-1.927, 7.635, 9.018], [-3.837, 3.903, 10.126], [0.096, 3.982, 10.132], [-7.843, 3.828, 10.181], [-4.085, 7.772, 10.278], [-7.693, 7.661, 10.278], [-0.013, 0.078, 10.301], [0.248, 7.905, 10.308], [0.45, 5.851, 11.575], [-1.867, 6.835, 11.585], [-4.128, 5.746, 11.583], [-7.735, 9.632, 11.625], [-7.57, 5.65, 11.626], [-4.585, 9.702, 11.641], [-3.212, 2.192, 11.668], [-0.083, 2.196, 11.661], [-1.984, 9.289, 11.878], [-7.589, 7.397, 13.419], [-5.976, 5.169, 13.448], [-1.724, 2.94, 13.453], [2.341, 5.867, 13.451], [-0.117, 0.649, 13.465], [-6.249, 9.961, 13.471], [1.078, 3.258, 13.478], [0.809, 8.116, 13.495], [-4.67, 7.651, 13.49], [-8.818, 4.835, 13.49], [-4.525, 2.719, 13.588], [-7.271, 2.481, 13.62], [-3.151, 5.377, 13.661], [-0.476, 5.618, 13.667], [-1.922, 7.874, 13.726], [-9.057, 8.074, 14.543], [-1.601, 1.349, 14.56], [-6.207, 8.329, 14.552], [-10.335, 5.496, 14.569], [-7.771, 10.613, 14.612], [-7.498, 5.787, 14.613], [-0.322, 3.918, 14.632], [-3.131, 3.686, 14.681], [-8.773, 3.218, 14.661], [-5.952, 3.502, 14.68], [-4.663, 6.05, 14.703], [0.941, 6.526, 14.713], [-0.538, 8.853, 14.751], [-3.417, 8.599, 14.755], [-1.861, 6.265, 14.883], [-7.691, 9.003, 15.729], [-8.986, 6.464, 15.75], [2.344, 7.466, 15.766], [-6.163, 6.736, 15.762], [-0.235, 2.292, 15.778], [-10.27, 3.88, 15.768], [1.077, 4.864, 15.798], [-7.422, 4.178, 15.797], [-3.005, 2.064, 15.825], [-4.596, 4.396, 15.822], [-4.906, 9.292, 15.812], [-1.748, 4.56, 15.866], [-2.021, 9.566, 15.886], [-3.355, 6.977, 15.901], [-0.456, 7.222, 15.909], [-7.375, 2.517, 17.997], [-6.078, 5.084, 17.989], [-8.913, 4.819, 17.975], [-0.172, 0.694, 17.982], [-4.822, 7.65, 18.009], [-7.636, 7.383, 17.968], [1.11, 3.257, 17.98], [-1.697, 2.993, 18.016], [-4.519, 2.767, 18.006], [-6.356, 9.953, 17.978], [2.4, 5.835, 17.972], [-0.412, 5.568, 18.015], [-3.25, 5.317, 18.017], [0.88, 8.157, 18.016], [-1.967, 7.909, 18.032], [-2.036, 9.532, 20.184], [-4.607, 4.389, 20.185], [-7.433, 4.135, 20.181], [-10.255, 3.872, 20.18], [-3.324, 6.958, 20.186], [-6.153, 6.701, 20.184], [-8.971, 6.44, 20.179], [-0.229, 2.324, 20.186], [-3.059, 2.073, 20.19], [-4.867, 9.273, 20.184], [-7.689, 9.009, 20.178], [1.056, 4.895, 20.181], [-1.774, 4.639, 20.186], [2.34, 7.464, 20.185], [-0.487, 7.212, 20.185], [-5.97, 3.45, 21.33], [-4.686, 6.018, 21.329], [-7.511, 5.759, 21.332], [-10.333, 5.5, 21.332], [-3.401, 8.587, 21.328], [-6.226, 8.328, 21.329], [-9.049, 8.068, 21.33], [-0.313, 3.958, 21.329], [-3.141, 3.705, 21.33], [-8.795, 3.191, 21.33], [-7.764, 10.638, 21.33], [0.971, 6.528, 21.33], [-1.857, 6.274, 21.327], [-1.598, 1.389, 21.332], [-0.574, 8.843, 21.331], [-7.331, 2.506, 22.477], [-6.045, 5.076, 22.478], [-8.871, 4.817, 22.478], [-0.135, 0.704, 22.48], [-4.763, 7.644, 22.48], [-7.587, 7.387, 22.478], [1.15, 3.275, 22.478], [-1.676, 3.019, 22.479], [-4.503, 2.767, 22.478], [-6.304, 9.953, 22.477], [2.435, 5.843, 22.475], [-0.392, 5.588, 22.475], [-3.221, 5.334, 22.477], [0.892, 8.158, 22.478], [-1.938, 7.902, 22.477], [-1.994, 9.54, 24.66], [-4.568, 4.399, 24.673], [-7.387, 4.138, 24.659], [-10.222, 3.865, 24.657], [-3.288, 6.959, 24.669], [-6.123, 6.698, 24.671], [-8.939, 6.446, 24.662], [-0.205, 2.338, 24.661], [-3.031, 2.091, 24.665], [-4.83, 9.272, 24.665], [-7.657, 9.008, 24.669], [1.083, 4.908, 24.656], [-1.748, 4.652, 24.654], [2.362, 7.467, 24.657], [-0.464, 7.225, 24.655]]}, "structure_relaxed_in_r2scan": {"lattice_angstrom": [[3.854, 7.707, 0.0], [-11.561, 3.854, 0.0], [-0.518, 0.657, 41.215]], "species": ["V", "V", "V", "V", "V", "V", "V", "V", "V", "V", "V", "V", "V", "V", "V", "C", "C", "C", "C", "C", "C", "C", "C", "C", "C", "C", "C", "C", "C", "C", "V", "V", "V", "V", "V", "V", "V", "V", "V", "V", "V", "V", "V", "V", "V", "P", "P", "P", "P", "P", "P", "P", "V", "Ga", "V", "Ga", "Ga", "Ga", "Ga", "Ga", "Ga", "P", "P", "P", "P", "P", "P", "P", "Ga", "Ga", "Ga", "Ga", "Ga", "Ga", "Ga", "P", "P", "P", "P", "P", "P", "P", "Ga", "Ga", "Ga", "Ga", "Ga", "Ga", "Ga", "P", "P", "P", "P", "P", "P", "P", "Ga", "Ga", "Ga", "Ga", "Ga", "Ga", "Ga", "P", "P", "P", "P", "P", "P", "P", "Ga", "Ga", "Ga", "Ga", "Ga", "Ga", "Ga", "P", "P", "P", "P", "P", "P", "P", "Ga", "Ga", "Ga", "Ga", "Ga", "Ga", "Ga", "P", "P", "P", "P", "P", "P", "P", "Ga", "Ga", "Ga", "Ga", "Ga", "Ga", "Ga", "P", "P", "P", "P", "P", "P", "P", "Ga", "Ga", "Ga", "Ga", "Ga", "Ga", "Ga", "P", "V", "P", "P", "P", "P", "P", "P", "P", "V", "V", "V", "V", "V", "V", "V", "V", "V", "V", "V", "V", "V", "V", "V", "C", "C", "C", "C", "C", "C", "C", "C", "C", "C", "C", "C", "C", "C", "C", "V", "V", "V", "V", "V", "V", "V", "V", "V", "V", "V", "V", "V", "V", "V", "Al", "Al", "Al", "Al", "Al", "Al", "Al", "Al", "Al", "Al", "Al", "Al", "Al", "Al", "Al", "V", "V", "V", "V", "V", "V", "V", "V", "V", "V", "V", "V", "V", "V", "V", "C", "C", "C", "C", "C", "C", "C", "C", "C", "C", "C", "C", "C", "C", "C", "V", "V", "V", "V", "V", "V", "V", "V", "V", "V", "V", "V", "V", "V", "V", "Al", "Al", "Al", "Al", "Al", "Al", "Al", "Al", "Al", "Al", "Al", "Al", "Al", "Al", "Al"], "cartesian_positions_angstrom": [[-11.172, 3.864, -14.457], [0.123, 4.962, -14.446], [-8.334, 4.142, -14.43], [-2.933, 9.551, -14.417], [-1.413, 7.272, -14.404], [1.407, 7.523, -14.426], [-4.251, 6.978, -14.402], [-9.88, 6.477, -14.439], [-1.16, 2.382, -14.433], [-3.974, 2.134, -14.393], [-5.799, 9.258, -14.4], [-8.605, 9.026, -14.4], [-2.666, 4.671, -14.388], [-5.519, 4.412, -14.382], [-7.062, 6.713, -14.384], [-9.812, 4.8, -13.342], [-1.065, 0.721, -13.331], [-4.433, 10.213, -13.299], [-4.143, 5.361, -13.273], [-2.881, 7.928, -13.254], [-0.06, 8.228, -13.276], [1.492, 5.882, -13.29], [-1.314, 5.629, -13.254], [0.209, 3.326, -13.324], [-7.253, 9.958, -13.263], [-7.0, 5.088, -13.244], [-8.546, 7.401, -13.247], [-5.449, 2.791, -13.221], [-5.726, 7.636, -13.21], [-2.599, 3.056, -13.213], [0.292, 1.636, -12.259], [0.051, 6.591, -12.182], [-4.34, 8.605, -12.193], [-2.797, 6.292, -12.14], [-6.994, 3.44, -12.155], [2.882, 6.81, -12.166], [1.516, 4.252, -12.174], [-2.502, 1.424, -12.122], [-8.524, 5.734, -12.106], [-5.634, 6.008, -12.068], [-4.081, 3.742, -12.072], [-1.514, 8.885, -12.105], [-5.903, 10.934, -12.093], [-1.178, 3.969, -12.094], [-7.224, 8.285, -12.026], [-0.87, 2.256, -10.415], [-4.022, 2.039, -10.308], [-7.236, 6.486, -10.303], [-3.796, 9.792, -10.234], [-3.868, 5.35, -10.272], [0.181, 5.346, -10.261], [-7.721, 9.748, -10.151], [-10.737, 4.295, -10.08], [-9.819, 6.717, -9.913], [-8.423, 4.363, -9.823], [-1.862, 5.657, -9.01], [-5.738, 9.718, -8.796], [-1.974, 9.529, -8.816], [-5.599, 5.787, -8.771], [1.962, 5.772, -8.708], [-2.296, 1.924, -8.656], [-9.621, 4.033, -7.59], [-9.625, 7.614, -7.558], [-5.821, 3.816, -7.493], [-1.894, 7.582, -7.543], [-5.713, 7.752, -7.479], [1.885, 7.709, -7.424], [-1.983, 3.879, -7.438], [0.03, 0.025, -6.15], [0.021, 3.839, -6.162], [-7.749, 3.866, -6.134], [-7.713, 7.695, -6.167], [-0.034, 7.687, -6.096], [-3.899, 3.87, -6.103], [-3.802, 7.704, -6.126], [0.0, 1.927, -4.769], [0.0, 5.781, -4.769], [-7.708, 5.781, -4.769], [-7.708, 9.634, -4.769], [-3.854, 1.927, -4.769], [-3.854, 5.781, -4.769], [-3.854, 9.634, -4.769], [-5.781, 9.634, -3.406], [-9.634, 5.781, -3.406], [-1.927, 9.634, -3.406], [-5.781, 5.781, -3.406], [1.927, 5.781, -3.406], [-1.927, 1.927, -3.406], [-1.927, 5.781, -3.406], [-9.634, 3.854, -2.044], [1.927, 3.854, -2.044], [-5.781, 3.854, -2.044], [-5.781, 7.708, -2.044], [1.927, 7.708, -2.044], [-1.927, 3.854, -2.044], [-1.927, 7.708, -2.044], [-3.854, 7.708, -0.681], [-7.708, 3.854, -0.681], [0.0, 7.708, -0.681], [-3.854, 3.854, -0.681], [-7.708, 7.708, -0.681], [3.854, 7.708, -0.681], [0.0, 3.854, -0.681], [-3.854, 9.634, 0.681], [-7.708, 5.781, 0.681], [-3.854, 1.927, 0.681], [-3.854, 5.781, 0.681], [-7.708, 9.634, 0.681], [0.0, 1.927, 0.681], [0.0, 5.781, 0.681], [-1.927, 5.781, 2.044], [-1.927, 9.634, 2.044], [1.927, 5.781, 2.044], [-1.927, 1.927, 2.044], [-5.781, 5.781, 2.044], [-5.781, 9.634, 2.044], [-9.634, 5.781, 2.044], [-1.927, 7.708, 3.406], [-5.781, 3.854, 3.406], [1.927, 7.708, 3.406], [-1.927, 3.854, 3.406], [-5.781, 7.708, 3.406], [-9.634, 3.854, 3.406], [1.927, 3.854, 3.406], [0.0, 3.854, 4.769], [0.0, 7.708, 4.769], [-7.708, 7.708, 4.769], [3.854, 7.708, 4.769], [-3.854, 3.854, 4.769], [-3.854, 7.708, 4.769], [-7.708, 3.854, 4.769], [0.028, 5.793, 6.135], [-3.859, 1.919, 6.157], [-7.71, 9.641, 6.121], [-0.007, 1.938, 6.111], [-3.854, 5.779, 6.134], [-3.86, 9.623, 6.16], [-7.706, 5.769, 6.122], [-9.645, 5.793, 7.454], [-1.906, 1.975, 7.498], [-1.91, 5.842, 7.471], [-5.814, 9.64, 7.508], [1.957, 5.806, 7.516], [-5.788, 5.726, 7.494], [-1.932, 9.57, 7.542], [-5.833, 7.671, 8.827], [1.987, 7.764, 8.871], [-1.872, 3.946, 8.821], [-9.737, 3.903, 8.84], [-9.552, 7.692, 8.83], [-5.818, 3.781, 8.872], [-1.929, 7.654, 8.978], [-3.831, 3.934, 10.131], [0.101, 3.994, 10.147], [-7.824, 3.806, 10.154], [-4.024, 7.778, 10.274], [-7.686, 7.595, 10.292], [-0.014, 0.094, 10.371], [0.184, 7.923, 10.325], [0.526, 5.862, 11.597], [-1.831, 6.814, 11.648], [-4.146, 5.764, 11.6], [-7.728, 9.579, 11.607], [-7.548, 5.602, 11.63], [-4.585, 9.716, 11.626], [-3.188, 2.231, 11.664], [-0.093, 2.212, 11.658], [-1.945, 9.307, 11.907], [-7.614, 7.384, 13.414], [-5.969, 5.14, 13.418], [-1.735, 2.93, 13.444], [2.34, 5.852, 13.406], [-0.118, 0.656, 13.491], [-6.217, 9.944, 13.411], [1.06, 3.242, 13.484], [0.823, 8.109, 13.516], [-4.676, 7.636, 13.506], [-8.836, 4.837, 13.476], [-4.5, 2.737, 13.595], [-7.259, 2.479, 13.615], [-3.13, 5.358, 13.648], [-0.503, 5.6, 13.649], [-1.918, 7.879, 13.722], [-9.074, 8.067, 14.534], [-1.615, 1.344, 14.594], [-6.218, 8.316, 14.533], [-10.347, 5.488, 14.598], [-7.778, 10.611, 14.579], [-7.495, 5.783, 14.605], [-0.342, 3.912, 14.649], [-3.138, 3.687, 14.706], [-8.77, 3.22, 14.645], [-5.955, 3.498, 14.677], [-4.66, 6.041, 14.694], [0.923, 6.52, 14.7], [-0.546, 8.852, 14.767], [-3.419, 8.594, 14.761], [-1.865, 6.262, 14.886], [-7.706, 9.001, 15.707], [-8.997, 6.459, 15.732], [2.324, 7.444, 15.759], [-6.17, 6.727, 15.746], [-0.256, 2.292, 15.778], [-10.281, 3.853, 15.745], [1.059, 4.869, 15.778], [-7.434, 4.172, 15.787], [-3.023, 2.063, 15.836], [-4.605, 4.405, 15.827], [-4.923, 9.288, 15.791], [-1.765, 4.57, 15.877], [-2.031, 9.566, 15.877], [-3.353, 6.969, 15.893], [-0.48, 7.21, 15.906], [-7.401, 2.512, 17.984], [-6.099, 5.078, 17.974], [-8.934, 4.814, 17.952], [-0.184, 0.681, 17.968], [-4.845, 7.644, 17.988], [-7.654, 7.375, 17.949], [1.096, 3.251, 17.964], [-1.708, 2.985, 18.01], [-4.536, 2.764, 18.004], [-6.378, 9.945, 17.963], [2.386, 5.823, 17.962], [-0.428, 5.561, 18.006], [-3.267, 5.312, 18.012], [0.87, 8.149, 18.004], [-1.986, 7.906, 18.022], [-2.049, 9.532, 20.166], [-4.618, 4.39, 20.168], [-7.442, 4.133, 20.157], [-10.262, 3.868, 20.153], [-3.336, 6.96, 20.164], [-6.16, 6.7, 20.157], [-8.979, 6.437, 20.15], [-0.24, 2.323, 20.16], [-3.069, 2.073, 20.169], [-4.875, 9.27, 20.158], [-7.695, 9.005, 20.15], [1.044, 4.893, 20.156], [-1.785, 4.641, 20.166], [2.327, 7.462, 20.158], [-0.502, 7.214, 20.165], [-5.973, 3.45, 21.309], [-4.688, 6.018, 21.307], [-7.511, 5.758, 21.303], [-10.332, 5.496, 21.301], [-3.404, 8.587, 21.307], [-6.227, 8.326, 21.302], [-9.048, 8.065, 21.299], [-0.312, 3.956, 21.303], [-3.143, 3.704, 21.309], [-8.795, 3.188, 21.303], [-7.763, 10.634, 21.298], [0.971, 6.524, 21.302], [-1.859, 6.273, 21.305], [-1.597, 1.386, 21.305], [-0.575, 8.843, 21.308], [-7.326, 2.506, 22.452], [-6.041, 5.077, 22.452], [-8.863, 4.815, 22.446], [-0.126, 0.7, 22.446], [-4.758, 7.643, 22.45], [-7.579, 7.384, 22.446], [1.159, 3.271, 22.443], [-1.669, 3.019, 22.448], [-4.5, 2.766, 22.45], [-6.296, 9.951, 22.447], [2.443, 5.84, 22.443], [-0.386, 5.587, 22.446], [-3.212, 5.335, 22.452], [0.9, 8.155, 22.446], [-1.932, 7.903, 22.449], [-1.978, 9.545, 24.625], [-4.552, 4.409, 24.636], [-7.369, 4.14, 24.626], [-10.199, 3.863, 24.616], [-3.27, 6.967, 24.636], [-6.101, 6.706, 24.636], [-8.917, 6.447, 24.622], [-0.188, 2.339, 24.613], [-3.017, 2.092, 24.617], [-4.814, 9.272, 24.63], [-7.639, 9.012, 24.628], [1.098, 4.91, 24.616], [-1.732, 4.658, 24.615], [2.37, 7.466, 24.619], [-0.449, 7.233, 24.613]]}}, {"contact_face": "(0001)", "contact_strains_percent": [5.0, -1.9], "area_angstrom2": 89.1, "formula": "C36Al24Ga48P55V73", "electron_barrier_eV": 1.14, "hole_barrier_eV": 1.09, "interface_energy_J_per_m2": 0.66, "k_mesh": [4, 4, 1], "largest_force_eV_per_angstrom": 0.078, "relaxation_settled": true, "thickest_mixed_layer_angstrom": 0.5, "contact_atoms": 133, "contact_atoms_over_3.6_angstrom_from_the_semiconductors": 85, "structure_from_the_learned_potential": {"lattice_angstrom": [[3.854, 7.707, 0.0], [-7.707, 7.707, 0.0], [2.951, 1.313, 40.732]], "species": ["V", "V", "V", "V", "V", "V", "V", "V", "V", "V", "V", "V", "C", "C", "C", "C", "C", "C", "C", "C", "C", "C", "C", "C", "V", "V", "V", "V", "V", "V", "V", "V", "V", "V", "V", "V", "P", "P", "P", "P", "P", "P", "Ga", "Ga", "Ga", "Ga", "Ga", "Ga", "P", "P", "P", "P", "P", "P", "Ga", "Ga", "Ga", "Ga", "Ga", "Ga", "P", "P", "P", "P", "P", "P", "Ga", "Ga", "Ga", "Ga", "Ga", "Ga", "P", "P", "P", "P", "P", "P", "Ga", "Ga", "Ga", "Ga", "Ga", "Ga", "P", "P", "P", "P", "P", "P", "Ga", "Ga", "Ga", "Ga", "Ga", "Ga", "P", "P", "P", "P", "P", "P", "Ga", "Ga", "Ga", "Ga", "Ga", "Ga", "P", "P", "P", "P", "P", "P", "Ga", "Ga", "Ga", "Ga", "Ga", "Ga", "P", "P", "P", "P", "P", "P", "Ga", "Ga", "Ga", "Ga", "Ga", "Ga", "V", "P", "P", "P", "P", "P", "P", "P", "V", "V", "V", "V", "V", "V", "V", "V", "V", "V", "V", "V", "C", "C", "C", "C", "C", "C", "C", "C", "C", "C", "C", "C", "V", "V", "V", "V", "V", "V", "V", "V", "V", "V", "V", "V", "Al", "Al", "Al", "Al", "Al", "Al", "Al", "Al", "Al", "Al", "Al", "Al", "V", "V", "V", "V", "V", "V", "V", "V", "V", "V", "V", "V", "C", "C", "C", "C", "C", "C", "C", "C", "C", "C", "C", "C", "V", "V", "V", "V", "V", "V", "V", "V", "V", "V", "V", "V", "Al", "Al", "Al", "Al", "Al", "Al", "Al", "Al", "Al", "Al", "Al", "Al"], "cartesian_positions_angstrom": [[-3.276, 3.684, -14.242], [-3.61, 8.814, -14.232], [-0.726, 8.787, -14.224], [-2.326, 11.443, -14.215], [-2.0, 6.257, -14.215], [-0.403, 3.677, -14.209], [-4.889, 6.268, -14.196], [-5.231, 11.432, -14.192], [0.885, 6.236, -14.185], [2.179, 8.773, -14.181], [-3.929, 13.96, -14.171], [-6.482, 8.781, -14.177], [0.701, 9.664, -13.171], [-0.286, 1.959, -13.13], [-2.198, 9.7, -13.131], [-1.885, 4.482, -13.133], [-0.901, 12.276, -13.118], [-5.1, 9.686, -13.107], [-3.453, 7.123, -13.093], [-3.828, 12.294, -13.075], [-0.627, 7.107, -13.072], [0.965, 4.532, -13.065], [2.28, 7.098, -13.033], [-6.358, 7.113, -13.031], [-3.697, 10.551, -12.112], [-0.723, 10.533, -12.114], [-3.324, 5.397, -12.03], [1.064, 2.794, -12.035], [-0.553, 5.398, -12.009], [0.738, 7.956, -11.962], [-4.863, 7.946, -11.948], [-2.107, 8.062, -11.987], [-2.388, 13.153, -11.951], [2.35, 5.438, -11.935], [-0.146, 0.237, -11.918], [-1.78, 2.764, -11.95], [-4.476, 6.244, -10.297], [0.56, 6.272, -10.265], [0.03, 9.494, -10.2], [-3.878, 13.937, -10.19], [-0.031, 1.879, -10.161], [-3.82, 9.417, -10.157], [-1.911, 5.581, -9.548], [-5.777, 9.588, -8.823], [-1.897, 9.458, -8.788], [-1.933, 1.961, -8.765], [-2.104, 13.48, -8.644], [2.081, 5.821, -8.636], [-1.91, 7.462, -7.619], [-1.939, 3.984, -7.625], [-1.943, 11.471, -7.502], [-5.756, 11.534, -7.476], [-5.814, 7.726, -7.381], [1.948, 7.768, -7.379], [-0.004, 0.02, -6.045], [-0.039, 3.877, -6.167], [-0.058, 7.685, -6.145], [-3.826, 3.874, -6.162], [-3.786, 7.684, -6.159], [-3.843, 11.545, -6.098], [0.0, 1.927, -4.769], [0.0, 5.781, -4.769], [0.0, 9.634, -4.769], [-3.854, 5.781, -4.769], [-3.854, 9.634, -4.769], [-3.854, 13.488, -4.769], [-5.781, 5.781, -3.406], [-5.781, 9.634, -3.406], [1.927, 5.781, -3.406], [-1.927, 1.927, -3.406], [-1.927, 5.781, -3.406], [-1.927, 9.634, -3.406], [-5.781, 7.708, -2.044], [1.927, 3.854, -2.044], [1.927, 7.708, -2.044], [-1.927, 3.854, -2.044], [-1.927, 7.708, -2.044], [-1.927, 11.561, -2.044], [-3.854, 3.854, -0.681], [-3.854, 7.708, -0.681], [-3.854, 11.561, -0.681], [0.0, 0.0, -0.681], [0.0, 3.854, -0.681], [0.0, 7.708, -0.681], [-3.854, 5.781, 0.681], [-3.854, 9.634, 0.681], [-3.854, 13.488, 0.681], [0.0, 1.927, 0.681], [0.0, 5.781, 0.681], [0.0, 9.634, 0.681], [1.927, 9.634, 2.044], [-1.927, 5.781, 2.044], [-1.927, 9.634, 2.044], [-5.781, 5.781, 2.044], [-5.781, 9.634, 2.044], [1.927, 5.781, 2.044], [-1.927, 3.854, 3.406], [-1.927, 7.708, 3.406], [-1.927, 11.561, 3.406], [-5.781, 7.708, 3.406], [1.927, 3.854, 3.406], [1.927, 7.708, 3.406], [0.0, 0.0, 4.769], [0.0, 3.854, 4.769], [0.0, 7.708, 4.769], [-3.854, 3.854, 4.769], [-3.854, 7.708, 4.769], [-3.854, 11.561, 4.769], [-0.008, 1.932, 6.113], [0.012, 5.788, 6.106], [0.028, 9.641, 6.167], [-3.831, 5.769, 6.153], [-3.902, 9.647, 6.152], [-3.868, 13.464, 6.131], [-1.946, 9.629, 7.457], [-1.937, 13.442, 7.469], [1.906, 5.737, 7.489], [-1.87, 5.831, 7.5], [-5.852, 9.652, 7.53], [-1.866, 1.974, 7.539], [-5.867, 7.653, 8.798], [1.982, 7.67, 8.817], [-1.922, 11.518, 8.86], [-1.965, 7.76, 8.864], [-1.598, 3.944, 8.917], [1.728, 3.865, 8.948], [-3.583, 3.986, 9.963], [0.08, 7.971, 10.083], [-4.0, 7.658, 10.176], [-4.081, 11.282, 10.184], [-3.857, 15.141, 10.234], [0.074, 3.946, 10.892], [-1.756, 11.493, 11.402], [0.481, 9.889, 11.525], [-3.791, 13.161, 11.586], [-4.237, 5.791, 11.61], [-0.173, 1.589, 11.65], [-4.752, 9.425, 11.665], [-0.443, 6.53, 11.769], [-2.166, 9.251, 11.791], [-1.656, 2.386, 13.361], [-6.389, 10.102, 13.363], [-3.881, 15.267, 13.402], [-2.225, 12.783, 13.431], [-1.904, 7.568, 13.432], [-0.309, 4.985, 13.429], [-4.777, 7.577, 13.455], [0.896, 7.564, 13.459], [-5.09, 12.74, 13.509], [-3.493, 10.15, 13.538], [-0.707, 10.143, 13.552], [-3.286, 4.993, 13.558], [-6.315, 8.424, 14.484], [-0.216, 3.253, 14.482], [2.361, 8.432, 14.506], [1.071, 5.858, 14.528], [-1.812, 5.828, 14.548], [-5.028, 11.026, 14.551], [-0.542, 8.406, 14.582], [-3.43, 8.437, 14.588], [-3.111, 3.279, 14.592], [-3.759, 13.584, 14.628], [-4.693, 5.884, 14.647], [-2.145, 11.044, 14.657], [-0.086, 1.593, 15.608], [1.164, 4.128, 15.635], [-1.673, 4.113, 15.644], [2.447, 6.752, 15.656], [-4.947, 9.312, 15.66], [-6.198, 6.758, 15.661], [0.885, 9.282, 15.659], [-0.418, 6.692, 15.669], [-3.27, 6.743, 15.681], [-3.638, 11.875, 15.699], [-2.028, 9.269, 15.713], [-0.74, 11.872, 15.719], [-1.887, 7.587, 17.842], [-0.286, 5.008, 17.824], [-6.403, 10.165, 17.815], [-4.788, 7.605, 17.828], [-3.157, 5.021, 17.835], [-1.562, 2.444, 17.816], [-3.829, 15.318, 17.817], [-2.225, 12.751, 17.842], [-0.601, 10.153, 17.838], [0.992, 7.59, 17.828], [-5.129, 12.737, 17.825], [-3.515, 10.164, 17.832], [-2.028, 9.293, 19.99], [-0.419, 6.717, 19.992], [1.183, 4.15, 19.99], [-4.921, 9.292, 19.988], [-3.313, 6.721, 19.991], [-1.703, 4.148, 19.992], [-0.1, 1.582, 19.989], [-6.205, 6.726, 19.989], [-0.741, 11.861, 19.989], [0.866, 9.29, 19.991], [2.468, 6.721, 19.988], [-3.637, 11.862, 19.988], [-3.433, 8.431, 21.095], [-1.824, 5.859, 21.098], [-0.217, 3.289, 21.1], [-6.322, 8.43, 21.097], [-4.717, 5.862, 21.096], [-3.109, 3.292, 21.099], [2.351, 8.427, 21.097], [-3.753, 13.568, 21.096], [-2.147, 11.002, 21.095], [-0.54, 8.43, 21.096], [1.068, 5.857, 21.098], [-5.037, 10.999, 21.098], [-1.943, 7.568, 22.199], [-0.334, 4.996, 22.205], [-6.435, 10.132, 22.203], [-4.833, 7.568, 22.202], [-3.228, 5.0, 22.203], [-1.618, 2.426, 22.202], [-3.868, 15.272, 22.203], [-2.264, 12.707, 22.203], [-0.658, 10.139, 22.201], [0.949, 7.564, 22.2], [-5.151, 12.704, 22.204], [-3.548, 10.137, 22.201], [-2.078, 9.269, 24.359], [-0.472, 6.708, 24.356], [1.147, 4.11, 24.358], [-4.958, 9.258, 24.371], [-3.364, 6.718, 24.368], [-1.76, 4.13, 24.353], [-0.137, 1.541, 24.365], [-6.25, 6.706, 24.374], [-0.795, 11.855, 24.362], [0.818, 9.26, 24.351], [2.425, 6.695, 24.363], [-3.671, 11.832, 24.367]]}, "structure_relaxed_in_r2scan": {"lattice_angstrom": [[3.854, 7.707, 0.0], [-7.707, 7.707, 0.0], [2.959, 1.264, 40.677]], "species": ["V", "V", "V", "V", "V", "V", "V", "V", "V", "V", "V", "V", "C", "C", "C", "C", "C", "C", "C", "C", "C", "C", "C", "C", "V", "V", "V", "V", "V", "V", "V", "V", "V", "V", "V", "V", "P", "P", "P", "P", "P", "P", "Ga", "Ga", "Ga", "Ga", "Ga", "Ga", "P", "P", "P", "P", "P", "P", "Ga", "Ga", "Ga", "Ga", "Ga", "Ga", "P", "P", "P", "P", "P", "P", "Ga", "Ga", "Ga", "Ga", "Ga", "Ga", "P", "P", "P", "P", "P", "P", "Ga", "Ga", "Ga", "Ga", "Ga", "Ga", "P", "P", "P", "P", "P", "P", "Ga", "Ga", "Ga", "Ga", "Ga", "Ga", "P", "P", "P", "P", "P", "P", "Ga", "Ga", "Ga", "Ga", "Ga", "Ga", "P", "P", "P", "P", "P", "P", "Ga", "Ga", "Ga", "Ga", "Ga", "Ga", "P", "P", "P", "P", "P", "P", "Ga", "Ga", "Ga", "Ga", "Ga", "Ga", "V", "P", "P", "P", "P", "P", "P", "P", "V", "V", "V", "V", "V", "V", "V", "V", "V", "V", "V", "V", "C", "C", "C", "C", "C", "C", "C", "C", "C", "C", "C", "C", "V", "V", "V", "V", "V", "V", "V", "V", "V", "V", "V", "V", "Al", "Al", "Al", "Al", "Al", "Al", "Al", "Al", "Al", "Al", "Al", "Al", "V", "V", "V", "V", "V", "V", "V", "V", "V", "V", "V", "V", "C", "C", "C", "C", "C", "C", "C", "C", "C", "C", "C", "C", "V", "V", "V", "V", "V", "V", "V", "V", "V", "V", "V", "V", "Al", "Al", "Al", "Al", "Al", "Al", "Al", "Al", "Al", "Al", "Al", "Al"], "cartesian_positions_angstrom": [[-3.275, 3.72, -14.257], [-3.614, 8.882, -14.209], [-0.732, 8.856, -14.216], [-2.322, 11.468, -14.222], [-2.001, 6.302, -14.203], [-0.411, 3.706, -14.215], [-4.877, 6.313, -14.205], [-5.238, 11.473, -14.198], [0.875, 6.289, -14.19], [2.17, 8.818, -14.183], [-3.928, 14.012, -14.183], [-6.478, 8.837, -14.182], [0.686, 9.728, -13.156], [-0.286, 1.998, -13.13], [-2.2, 9.76, -13.105], [-1.883, 4.523, -13.132], [-0.89, 12.325, -13.154], [-5.1, 9.743, -13.09], [-3.455, 7.175, -13.084], [-3.828, 12.343, -13.121], [-0.633, 7.154, -13.064], [0.96, 4.576, -13.084], [2.279, 7.134, -13.039], [-6.349, 7.15, -13.043], [-3.704, 10.656, -12.086], [-0.749, 10.64, -12.106], [-3.299, 5.43, -12.035], [1.08, 2.86, -12.036], [-0.563, 5.43, -12.012], [0.74, 7.996, -11.983], [-4.863, 7.996, -11.971], [-2.092, 8.141, -11.972], [-2.37, 13.153, -11.988], [2.342, 5.458, -11.957], [-0.133, 0.272, -11.959], [-1.77, 2.811, -11.957], [-4.517, 6.233, -10.32], [0.623, 6.276, -10.293], [-0.004, 9.506, -10.22], [-3.862, 13.892, -10.231], [-0.061, 1.896, -10.181], [-3.804, 9.387, -10.181], [-1.913, 5.564, -9.581], [-5.791, 9.575, -8.858], [-1.909, 9.466, -8.787], [-1.941, 1.925, -8.77], [-2.126, 13.471, -8.644], [2.113, 5.786, -8.649], [-1.91, 7.458, -7.634], [-1.947, 3.958, -7.634], [-1.947, 11.468, -7.491], [-5.756, 11.508, -7.476], [-5.814, 7.724, -7.388], [1.949, 7.737, -7.385], [-0.004, 0.021, -6.053], [-0.048, 3.869, -6.174], [-0.062, 7.679, -6.152], [-3.823, 3.87, -6.164], [-3.786, 7.68, -6.168], [-3.848, 11.54, -6.1], [0.0, 1.927, -4.769], [0.0, 5.781, -4.769], [0.0, 9.634, -4.769], [-3.854, 5.781, -4.769], [-3.854, 9.634, -4.769], [-3.854, 13.488, -4.769], [-5.781, 5.781, -3.406], [-5.781, 9.634, -3.406], [1.927, 5.781, -3.406], [-1.927, 1.927, -3.406], [-1.927, 5.781, -3.406], [-1.927, 9.634, -3.406], [-5.781, 7.708, -2.044], [1.927, 3.854, -2.044], [1.927, 7.708, -2.044], [-1.927, 3.854, -2.044], [-1.927, 7.708, -2.044], [-1.927, 11.561, -2.044], [-3.854, 3.854, -0.681], [-3.854, 7.708, -0.681], [-3.854, 11.561, -0.681], [0.0, 0.0, -0.681], [0.0, 3.854, -0.681], [0.0, 7.708, -0.681], [-3.854, 5.781, 0.681], [-3.854, 9.634, 0.681], [-3.854, 13.488, 0.681], [0.0, 1.927, 0.681], [0.0, 5.781, 0.681], [0.0, 9.634, 0.681], [1.927, 9.634, 2.044], [-1.927, 5.781, 2.044], [-1.927, 9.634, 2.044], [-5.781, 5.781, 2.044], [-5.781, 9.634, 2.044], [1.927, 5.781, 2.044], [-1.927, 3.854, 3.406], [-1.927, 7.708, 3.406], [-1.927, 11.561, 3.406], [-5.781, 7.708, 3.406], [1.927, 3.854, 3.406], [1.927, 7.708, 3.406], [0.0, 0.0, 4.769], [0.0, 3.854, 4.769], [0.0, 7.708, 4.769], [-3.854, 3.854, 4.769], [-3.854, 7.708, 4.769], [-3.854, 11.561, 4.769], [-0.014, 1.933, 6.114], [-0.002, 5.791, 6.109], [0.017, 9.637, 6.16], [-3.838, 5.776, 6.145], [-3.907, 9.647, 6.144], [-3.876, 13.473, 6.127], [-1.96, 9.63, 7.459], [-1.943, 13.468, 7.467], [1.893, 5.746, 7.49], [-1.888, 5.835, 7.508], [-5.855, 9.659, 7.532], [-1.88, 1.972, 7.539], [-5.857, 7.674, 8.814], [1.962, 7.674, 8.82], [-1.923, 11.54, 8.828], [-1.994, 7.768, 8.881], [-1.652, 3.942, 8.92], [1.714, 3.871, 8.944], [-3.637, 3.972, 9.972], [0.058, 7.984, 10.097], [-4.012, 7.655, 10.249], [-4.063, 11.312, 10.129], [-3.866, 15.122, 10.237], [0.032, 3.948, 10.876], [-1.826, 11.453, 11.372], [0.492, 9.893, 11.534], [-3.782, 13.168, 11.609], [-4.275, 5.742, 11.617], [-0.198, 1.565, 11.674], [-4.795, 9.509, 11.688], [-0.441, 6.517, 11.789], [-2.216, 9.211, 11.83], [-1.654, 2.381, 13.376], [-6.378, 10.073, 13.368], [-3.876, 15.235, 13.443], [-2.221, 12.746, 13.431], [-1.884, 7.554, 13.471], [-0.303, 4.973, 13.448], [-4.742, 7.56, 13.473], [0.942, 7.526, 13.501], [-5.086, 12.737, 13.525], [-3.5, 10.131, 13.576], [-0.719, 10.126, 13.548], [-3.241, 4.996, 13.554], [-6.288, 8.408, 14.492], [-0.204, 3.248, 14.492], [2.382, 8.421, 14.533], [1.085, 5.839, 14.563], [-1.793, 5.822, 14.585], [-5.015, 11.021, 14.57], [-0.513, 8.4, 14.593], [-3.411, 8.43, 14.623], [-3.122, 3.291, 14.59], [-3.742, 13.568, 14.638], [-4.666, 5.87, 14.636], [-2.135, 11.042, 14.663], [-0.067, 1.578, 15.624], [1.173, 4.118, 15.645], [-1.669, 4.103, 15.661], [2.467, 6.739, 15.679], [-4.941, 9.3, 15.684], [-6.171, 6.743, 15.655], [0.908, 9.286, 15.664], [-0.4, 6.687, 15.687], [-3.257, 6.73, 15.699], [-3.62, 11.876, 15.713], [-1.997, 9.276, 15.73], [-0.72, 11.869, 15.731], [-1.84, 7.598, 17.845], [-0.246, 5.015, 17.824], [-6.358, 10.173, 17.823], [-4.741, 7.607, 17.83], [-3.112, 5.031, 17.833], [-1.513, 2.446, 17.823], [-3.777, 15.318, 17.819], [-2.179, 12.766, 17.836], [-0.55, 10.166, 17.838], [1.035, 7.607, 17.832], [-5.092, 12.745, 17.824], [-3.462, 10.175, 17.834], [-2.015, 9.294, 19.97], [-0.408, 6.72, 19.972], [1.193, 4.152, 19.972], [-4.908, 9.293, 19.971], [-3.3, 6.723, 19.972], [-1.691, 4.151, 19.975], [-0.088, 1.582, 19.974], [-6.193, 6.726, 19.974], [-0.731, 11.865, 19.967], [0.878, 9.292, 19.975], [2.48, 6.724, 19.971], [-3.626, 11.865, 19.966], [-3.419, 8.427, 21.074], [-1.812, 5.856, 21.079], [-0.207, 3.285, 21.082], [-6.31, 8.425, 21.078], [-4.705, 5.859, 21.077], [-3.098, 3.29, 21.077], [2.362, 8.425, 21.079], [-3.74, 13.564, 21.077], [-2.137, 11.0, 21.072], [-0.528, 8.428, 21.076], [1.078, 5.854, 21.078], [-5.026, 10.996, 21.076], [-1.933, 7.565, 22.178], [-0.324, 4.99, 22.188], [-6.426, 10.124, 22.182], [-4.823, 7.563, 22.182], [-3.216, 4.993, 22.184], [-1.61, 2.42, 22.185], [-3.86, 15.265, 22.182], [-2.254, 12.7, 22.183], [-0.649, 10.134, 22.181], [0.958, 7.559, 22.18], [-5.142, 12.695, 22.183], [-3.538, 10.13, 22.179], [-2.095, 9.258, 24.322], [-0.49, 6.691, 24.314], [1.123, 4.08, 24.32], [-4.981, 9.25, 24.334], [-3.381, 6.698, 24.32], [-1.782, 4.098, 24.317], [-0.169, 1.528, 24.326], [-6.277, 6.692, 24.329], [-0.815, 11.83, 24.326], [0.79, 9.242, 24.321], [2.391, 6.673, 24.325], [-3.692, 11.81, 24.33]]}}, {"contact_face": "(0001)", "contact_strains_percent": [1.5, -4.5], "area_angstrom2": 118.8, "formula": "C68Al52Ga64P73V136", "electron_barrier_eV": 1.18, "hole_barrier_eV": 1.06, "interface_energy_J_per_m2": 0.85, "rough_electron_barriers_at_the_semiconductors_upper_and_lower_faces_from_the_field_in_its_middle_eV": [1.39, 0.96], "k_mesh": [4, 2, 1], "largest_force_eV_per_angstrom": 0.078, "relaxation_settled": true, "thickest_mixed_layer_angstrom": 0.4, "contact_atoms": 256, "contact_atoms_over_3.6_angstrom_from_the_semiconductors": 189, "structure_from_the_learned_potential": {"lattice_angstrom": [[7.707, 0.0, 0.0], [0.0, 15.415, 0.0], [-2.895, 1.398, 47.653]], "species": ["V", "V", "V", "V", "V", "V", "V", "V", "V", "V", "V", "V", "V", "V", "V", "V", "V", "C", "C", "C", "C", "C", "C", "C", "C", "C", "C", "C", "C", "C", "C", "C", "C", "C", "V", "V", "V", "V", "V", "V", "V", "V", "V", "V", "V", "V", "V", "V", "V", "V", "V", "P", "P", "P", "P", "P", "P", "P", "P", "P", "Al", "Ga", "Ga", "Ga", "Ga", "Ga", "Ga", "Ga", "Ga", "P", "P", "P", "P", "P", "P", "P", "P", "Ga", "Ga", "Ga", "Ga", "Ga", "Ga", "Ga", "Ga", "P", "P", "P", "P", "P", "P", "P", "P", "Ga", "Ga", "Ga", "Ga", "Ga", "Ga", "Ga", "Ga", "P", "P", "P", "P", "P", "P", "P", "P", "Ga", "Ga", "Ga", "Ga", "Ga", "Ga", "Ga", "Ga", "P", "P", "P", "P", "P", "P", "P", "P", "Ga", "Ga", "Ga", "Ga", "Ga", "Ga", "Ga", "Ga", "P", "P", "P", "P", "P", "P", "P", "P", "Ga", "Ga", "Ga", "Ga", "Ga", "Ga", "Ga", "Ga", "P", "P", "P", "P", "P", "P", "P", "P", "Ga", "Ga", "Ga", "Ga", "Ga", "Ga", "Ga", "Ga", "P", "P", "P", "P", "P", "P", "P", "P", "Ga", "Ga", "Ga", "Ga", "Ga", "Ga", "Ga", "Ga", "P", "P", "P", "P", "P", "P", "P", "P", "V", "V", "V", "V", "V", "V", "V", "V", "V", "V", "V", "V", "V", "V", "V", "V", "V", "C", "C", "C", "C", "C", "C", "C", "C", "C", "C", "C", "C", "C", "C", "C", "C", "C", "V", "V", "V", "V", "V", "V", "V", "V", "V", "V", "V", "V", "V", "V", "V", "V", "V", "Al", "Al", "Al", "Al", "Al", "Al", "Al", "Al", "Al", "Al", "Al", "Al", "Al", "Al", "Al", "Al", "Al", "V", "V", "V", "V", "V", "V", "V", "V", "V", "V", "V", "V", "V", "V", "V", "V", "V", "C", "C", "C", "C", "C", "C", "C", "C", "C", "C", "C", "C", "C", "C", "C", "C", "C", "V", "V", "V", "V", "V", "V", "V", "V", "V", "V", "V", "V", "V", "V", "V", "V", "V", "Al", "Al", "Al", "Al", "Al", "Al", "Al", "Al", "Al", "Al", "Al", "Al", "Al", "Al", "Al", "Al", "Al", "V", "V", "V", "V", "V", "V", "V", "V", "V", "V", "V", "V", "V", "V", "V", "V", "V", "C", "C", "C", "C", "C", "C", "C", "C", "C", "C", "C", "C", "C", "C", "C", "C", "C", "V", "V", "V", "V", "V", "V", "V", "V", "V", "V", "V", "V", "V", "V", "V", "V", "V", "Al", "Al", "Al", "Al", "Al", "Al", "Al", "Al", "Al", "Al", "Al", "Al", "Al", "Al", "Al", "Al", "Al"], "cartesian_positions_angstrom": [[5.954, 13.328, -14.466], [0.548, 11.463, -14.451], [0.98, 14.242, -14.438], [5.532, 10.554, -14.442], [3.238, 12.404, -14.442], [2.823, 9.671, -14.413], [3.681, 15.155, -14.407], [5.113, 7.854, -14.382], [2.358, 6.957, -14.366], [4.627, 5.117, -14.353], [1.429, 1.519, -14.364], [7.343, 6.054, -14.362], [0.094, 8.753, -14.37], [6.393, 0.648, -14.368], [1.913, 4.229, -14.343], [4.155, 2.435, -14.344], [6.852, 3.344, -14.347], [6.571, 11.799, -13.366], [1.602, 12.714, -13.33], [4.297, 13.635, -13.339], [6.995, 14.531, -13.308], [3.88, 10.901, -13.304], [3.439, 8.189, -13.26], [2.99, 5.45, -13.23], [1.171, 9.995, -13.254], [7.483, 1.823, -13.234], [6.166, 9.072, -13.247], [2.015, 15.408, -13.23], [0.247, 4.55, -13.202], [5.71, 6.347, -13.2], [0.722, 7.24, -13.202], [2.499, 2.721, -13.172], [4.763, 0.904, -13.186], [5.224, 3.612, -13.145], [7.651, 12.993, -12.301], [4.928, 12.129, -12.228], [4.059, 6.693, -12.159], [2.227, 11.214, -12.138], [3.12, 1.194, -12.138], [1.764, 8.522, -12.117], [4.515, 9.426, -12.119], [0.8, 3.004, -12.104], [7.187, 10.341, -12.125], [2.675, 13.897, -12.134], [5.337, 14.749, -12.114], [6.331, 4.858, -12.092], [0.34, 0.256, -12.075], [1.347, 5.734, -12.075], [3.602, 3.949, -12.016], [6.823, 7.581, -12.022], [5.847, 2.088, -12.007], [0.601, 11.708, -10.437], [2.991, 9.637, -10.404], [0.084, 8.934, -10.315], [4.207, 13.377, -10.282], [3.949, 2.236, -10.243], [7.463, 5.796, -10.251], [0.148, 1.817, -10.204], [0.223, 14.033, -10.196], [3.811, 5.559, -10.136], [5.173, 8.012, -10.0], [5.611, 10.919, -10.027], [5.886, 1.963, -8.884], [1.813, 5.753, -8.904], [2.178, 13.534, -8.886], [2.044, 1.94, -8.806], [5.98, 13.735, -8.764], [5.679, 5.574, -8.645], [1.669, 9.571, -8.545], [5.618, 7.718, -7.644], [5.821, 11.608, -7.693], [1.903, 3.867, -7.488], [2.077, 0.008, -7.475], [1.95, 11.619, -7.455], [5.846, 0.137, -7.415], [1.833, 7.586, -7.418], [5.815, 3.731, -7.365], [3.915, 11.559, -6.176], [3.926, 0.014, -6.074], [3.827, 3.85, -6.106], [3.804, 7.693, -6.13], [-0.012, 11.569, -6.164], [0.102, 0.012, -6.124], [0.04, 3.846, -6.073], [-0.126, 7.707, -6.16], [3.854, 13.488, -4.769], [3.854, 1.927, -4.769], [3.854, 5.781, -4.769], [3.854, 9.634, -4.769], [0.0, 13.488, -4.769], [0.0, 1.927, -4.769], [0.0, 5.781, -4.769], [0.0, 9.634, -4.769], [5.781, 9.634, -3.406], [5.781, 13.488, -3.406], [5.781, 1.927, -3.406], [5.781, 5.781, -3.406], [1.927, 9.634, -3.406], [1.927, 13.488, -3.406], [1.927, 1.927, -3.406], [1.927, 5.781, -3.406], [5.781, 11.561, -2.044], [5.781, 0.0, -2.044], [5.781, 3.854, -2.044], [5.781, 7.708, -2.044], [1.927, 11.561, -2.044], [1.927, 0.0, -2.044], [1.927, 3.854, -2.044], [1.927, 7.708, -2.044], [0.0, 7.708, -0.681], [0.0, 11.561, -0.681], [0.0, 0.0, -0.681], [0.0, 3.854, -0.681], [3.854, 7.708, -0.681], [3.854, 11.561, -0.681], [3.854, 0.0, -0.681], [3.854, 3.854, -0.681], [0.0, 9.634, 0.681], [0.0, 13.488, 0.681], [0.0, 1.927, 0.681], [0.0, 5.781, 0.681], [3.854, 9.634, 0.681], [3.854, 13.488, 0.681], [3.854, 1.927, 0.681], [3.854, 5.781, 0.681], [1.927, 5.781, 2.044], [1.927, 9.634, 2.044], [1.927, 13.488, 2.044], [1.927, 1.927, 2.044], [5.781, 5.781, 2.044], [5.781, 9.634, 2.044], [5.781, 13.488, 2.044], [5.781, 1.927, 2.044], [1.927, 7.708, 3.406], [1.927, 11.561, 3.406], [1.927, 0.0, 3.406], [1.927, 3.854, 3.406], [5.781, 7.708, 3.406], [5.781, 11.561, 3.406], [5.781, 0.0, 3.406], [5.781, 3.854, 3.406], [3.854, 3.854, 4.769], [3.854, 7.708, 4.769], [3.854, 11.561, 4.769], [3.854, 0.0, 4.769], [7.708, 3.854, 4.769], [7.708, 7.708, 4.769], [7.708, 11.561, 4.769], [7.708, 0.0, 4.769], [3.846, 5.774, 6.166], [3.881, 9.632, 6.127], [3.86, 13.491, 6.099], [3.807, 1.938, 6.138], [7.692, 5.803, 6.171], [7.722, 9.61, 6.183], [7.736, 13.488, 6.096], [7.669, 1.919, 6.08], [5.804, 13.506, 7.405], [1.946, 13.488, 7.457], [5.768, 1.991, 7.456], [1.836, 1.966, 7.466], [1.991, 9.568, 7.516], [5.767, 9.586, 7.552], [1.917, 5.804, 7.551], [5.763, 5.755, 7.59], [5.936, 11.626, 8.777], [5.691, 15.404, 8.759], [1.799, 0.03, 8.776], [2.098, 11.55, 8.804], [6.032, 3.799, 8.873], [1.797, 3.85, 8.932], [2.066, 7.686, 8.99], [5.611, 7.717, 9.011], [3.947, 3.641, 9.766], [7.703, 7.831, 10.039], [3.734, 15.413, 10.058], [0.176, 11.652, 10.108], [4.05, 11.68, 10.13], [7.579, 0.026, 10.129], [3.766, 7.647, 10.846], [0.904, 3.857, 11.178], [0.314, 9.736, 11.47], [3.708, 1.896, 11.465], [6.983, 1.839, 11.476], [3.676, 13.555, 11.485], [0.343, 13.57, 11.513], [7.298, 6.058, 11.556], [4.791, 9.979, 11.562], [4.127, 5.072, 11.578], [2.992, 3.561, 13.226], [7.484, 15.345, 13.232], [4.257, 11.679, 13.258], [5.708, 4.531, 13.264], [2.038, 13.492, 13.259], [5.298, 1.719, 13.262], [1.063, 8.052, 13.274], [6.502, 9.87, 13.296], [2.561, 0.835, 13.29], [1.512, 10.705, 13.321], [3.402, 6.303, 13.338], [3.825, 8.922, 13.346], [7.026, 12.594, 13.354], [4.746, 14.37, 13.369], [6.171, 7.156, 13.384], [0.266, 2.627, 13.394], [0.719, 5.338, 13.413], [4.647, 3.245, 14.361], [1.43, 15.01, 14.37], [3.205, 10.476, 14.414], [4.167, 0.513, 14.406], [6.431, 14.103, 14.414], [0.949, 12.274, 14.414], [1.941, 2.307, 14.414], [5.907, 11.377, 14.429], [5.07, 5.961, 14.45], [2.383, 5.041, 14.464], [5.47, 8.67, 14.472], [0.496, 9.559, 14.481], [7.351, 4.141, 14.48], [3.692, 13.203, 14.481], [2.732, 7.768, 14.495], [6.907, 1.408, 14.491], [0.063, 6.864, 14.525], [3.578, 2.034, 15.556], [2.599, 11.997, 15.567], [4.017, 4.718, 15.571], [6.259, 2.935, 15.571], [0.367, 13.811, 15.569], [0.854, 1.084, 15.57], [3.065, 14.726, 15.573], [5.82, 0.202, 15.574], [5.346, 12.886, 15.591], [4.849, 10.185, 15.597], [7.578, 11.084, 15.596], [2.162, 9.276, 15.601], [1.339, 3.804, 15.611], [7.133, 8.385, 15.621], [1.724, 6.547, 15.62], [4.43, 7.449, 15.624], [6.712, 5.628, 15.629], [3.792, 8.966, 17.781], [1.079, 8.062, 17.783], [6.069, 7.154, 17.787], [4.239, 11.69, 17.768], [1.524, 10.786, 17.771], [6.505, 9.884, 17.779], [4.712, 14.41, 17.762], [1.989, 13.504, 17.759], [6.974, 12.598, 17.767], [5.177, 1.711, 17.759], [2.458, 0.811, 17.76], [7.442, 15.312, 17.76], [5.622, 4.426, 17.778], [2.923, 3.52, 17.771], [0.19, 2.614, 17.762], [3.358, 6.235, 17.779], [0.642, 5.33, 17.783], [2.17, 9.271, 19.961], [7.158, 8.364, 19.962], [4.439, 7.455, 19.962], [2.624, 11.99, 19.957], [7.611, 11.085, 19.958], [4.889, 10.178, 19.96], [3.083, 14.709, 19.953], [0.362, 13.803, 19.953], [5.346, 12.896, 19.954], [3.541, 2.012, 19.956], [0.82, 1.106, 19.952], [5.804, 0.2, 19.952], [3.992, 4.732, 19.961], [1.273, 3.824, 19.956], [6.261, 2.917, 19.956], [1.723, 6.547, 19.96], [6.71, 5.639, 19.96], [3.238, 10.481, 21.1], [0.518, 9.574, 21.101], [5.506, 8.667, 21.101], [3.694, 13.2, 21.096], [0.973, 12.294, 21.098], [5.959, 11.388, 21.098], [4.152, 0.504, 21.094], [1.43, 15.013, 21.094], [6.416, 14.106, 21.094], [4.606, 3.223, 21.098], [1.886, 2.317, 21.096], [6.873, 1.41, 21.094], [5.057, 5.945, 21.1], [2.337, 5.037, 21.098], [7.326, 4.13, 21.096], [2.787, 7.76, 21.101], [0.068, 6.852, 21.099], [3.855, 8.971, 22.245], [1.135, 8.063, 22.245], [6.124, 7.156, 22.245], [4.308, 11.692, 22.243], [1.587, 10.785, 22.244], [6.574, 9.878, 22.245], [4.764, 14.411, 22.24], [2.043, 13.505, 22.241], [7.029, 12.599, 22.242], [5.22, 1.714, 22.241], [2.499, 0.808, 22.24], [7.485, 15.317, 22.239], [5.674, 4.435, 22.243], [2.953, 3.528, 22.242], [0.233, 2.621, 22.241], [3.404, 6.249, 22.245], [0.685, 5.342, 22.243], [2.225, 9.273, 24.426], [7.213, 8.366, 24.426], [4.493, 7.46, 24.427], [2.677, 11.994, 24.424], [7.664, 11.087, 24.424], [4.945, 10.18, 24.425], [3.132, 14.715, 24.422], [0.411, 13.809, 24.422], [5.398, 12.902, 24.423], [3.586, 2.021, 24.423], [0.865, 1.114, 24.422], [5.852, 0.207, 24.422], [4.04, 4.74, 24.425], [1.319, 3.834, 24.424], [6.306, 2.927, 24.423], [1.773, 6.553, 24.426], [6.761, 5.647, 24.426], [3.856, 8.961, 26.611], [1.136, 8.055, 26.613], [6.124, 7.15, 26.614], [4.308, 11.683, 26.607], [1.589, 10.775, 26.609], [6.577, 9.868, 26.61], [4.76, 14.407, 26.606], [2.04, 13.499, 26.606], [7.028, 12.591, 26.606], [5.213, 1.715, 26.607], [2.492, 0.808, 26.606], [7.48, 15.315, 26.605], [5.668, 4.434, 26.612], [2.947, 3.529, 26.609], [0.226, 2.622, 26.608], [3.403, 6.244, 26.614], [0.682, 5.34, 26.613], [3.242, 10.472, 27.75], [0.522, 9.565, 27.752], [5.51, 8.658, 27.754], [3.692, 13.197, 27.748], [0.973, 12.288, 27.748], [5.961, 11.38, 27.748], [4.144, 0.506, 27.747], [1.424, 15.014, 27.746], [6.411, 14.105, 27.747], [4.599, 3.226, 27.75], [1.878, 2.32, 27.748], [6.864, 1.413, 27.747], [5.055, 5.942, 27.756], [2.334, 5.037, 27.754], [7.32, 4.131, 27.753], [2.79, 7.752, 27.755], [0.068, 6.847, 27.757], [2.178, 9.258, 28.897], [7.165, 8.353, 28.901], [4.445, 7.448, 28.902], [2.63, 11.981, 28.889], [7.616, 11.073, 28.89], [4.898, 10.166, 28.893], [3.079, 14.71, 28.889], [0.36, 13.801, 28.885], [5.348, 12.891, 28.888], [3.53, 2.02, 28.892], [0.81, 1.113, 28.89], [5.798, 0.205, 28.89], [3.987, 4.733, 28.901], [1.266, 3.829, 28.898], [6.251, 2.924, 28.897], [1.723, 6.543, 28.904], [6.709, 5.637, 28.904], [3.815, 8.956, 31.086], [1.092, 8.047, 31.095], [6.077, 7.144, 31.098], [4.266, 11.665, 31.061], [1.543, 10.76, 31.065], [6.525, 9.862, 31.081], [4.716, 14.402, 31.051], [1.99, 13.49, 31.048], [6.986, 12.581, 31.052], [5.146, 1.725, 31.074], [2.432, 0.822, 31.06], [7.429, 15.321, 31.057], [5.607, 4.434, 31.099], [2.881, 3.535, 31.093], [0.16, 2.631, 31.083], [3.35, 6.243, 31.096], [0.628, 5.334, 31.1]]}, "structure_relaxed_in_r2scan": {"lattice_angstrom": [[7.707, 0.0, 0.0], [0.0, 15.415, 0.0], [-2.866, 1.399, 47.61]], "species": ["V", "V", "V", "V", "V", "V", "V", "V", "V", "V", "V", "V", "V", "V", "V", "V", "V", "C", "C", "C", "C", "C", "C", "C", "C", "C", "C", "C", "C", "C", "C", "C", "C", "C", "V", "V", "V", "V", "V", "V", "V", "V", "V", "V", "V", "V", "V", "V", "V", "V", "V", "P", "P", "P", "P", "P", "P", "P", "P", "P", "Al", "Ga", "Ga", "Ga", "Ga", "Ga", "Ga", "Ga", "Ga", "P", "P", "P", "P", "P", "P", "P", "P", "Ga", "Ga", "Ga", "Ga", "Ga", "Ga", "Ga", "Ga", "P", "P", "P", "P", "P", "P", "P", "P", "Ga", "Ga", "Ga", "Ga", "Ga", "Ga", "Ga", "Ga", "P", "P", "P", "P", "P", "P", "P", "P", "Ga", "Ga", "Ga", "Ga", "Ga", "Ga", "Ga", "Ga", "P", "P", "P", "P", "P", "P", "P", "P", "Ga", "Ga", "Ga", "Ga", "Ga", "Ga", "Ga", "Ga", "P", "P", "P", "P", "P", "P", "P", "P", "Ga", "Ga", "Ga", "Ga", "Ga", "Ga", "Ga", "Ga", "P", "P", "P", "P", "P", "P", "P", "P", "Ga", "Ga", "Ga", "Ga", "Ga", "Ga", "Ga", "Ga", "P", "P", "P", "P", "P", "P", "P", "P", "Ga", "Ga", "Ga", "Ga", "Ga", "Ga", "Ga", "Ga", "P", "P", "P", "P", "P", "P", "P", "P", "V", "V", "V", "V", "V", "V", "V", "V", "V", "V", "V", "V", "V", "V", "V", "V", "V", "C", "C", "C", "C", "C", "C", "C", "C", "C", "C", "C", "C", "C", "C", "C", "C", "C", "V", "V", "V", "V", "V", "V", "V", "V", "V", "V", "V", "V", "V", "V", "V", "V", "V", "Al", "Al", "Al", "Al", "Al", "Al", "Al", "Al", "Al", "Al", "Al", "Al", "Al", "Al", "Al", "Al", "Al", "V", "V", "V", "V", "V", "V", "V", "V", "V", "V", "V", "V", "V", "V", "V", "V", "V", "C", "C", "C", "C", "C", "C", "C", "C", "C", "C", "C", "C", "C", "C", "C", "C", "C", "V", "V", "V", "V", "V", "V", "V", "V", "V", "V", "V", "V", "V", "V", "V", "V", "V", "Al", "Al", "Al", "Al", "Al", "Al", "Al", "Al", "Al", "Al", "Al", "Al", "Al", "Al", "Al", "Al", "Al", "V", "V", "V", "V", "V", "V", "V", "V", "V", "V", "V", "V", "V", "V", "V", "V", "V", "C", "C", "C", "C", "C", "C", "C", "C", "C", "C", "C", "C", "C", "C", "C", "C", "C", "V", "V", "V", "V", "V", "V", "V", "V", "V", "V", "V", "V", "V", "V", "V", "V", "V", "Al", "Al", "Al", "Al", "Al", "Al", "Al", "Al", "Al", "Al", "Al", "Al", "Al", "Al", "Al", "Al", "Al"], "cartesian_positions_angstrom": [[5.923, 13.332, -14.469], [0.502, 11.479, -14.466], [0.94, 14.25, -14.444], [5.499, 10.567, -14.456], [3.204, 12.402, -14.454], [2.783, 9.68, -14.447], [3.645, 15.166, -14.398], [5.082, 7.863, -14.404], [2.333, 6.968, -14.399], [4.595, 5.125, -14.366], [1.401, 1.524, -14.356], [7.306, 6.065, -14.38], [0.061, 8.761, -14.403], [6.36, 0.646, -14.367], [1.884, 4.239, -14.345], [4.111, 2.444, -14.347], [6.822, 3.355, -14.348], [6.538, 11.799, -13.358], [1.562, 12.711, -13.349], [4.266, 13.627, -13.342], [6.978, 14.53, -13.309], [3.852, 10.9, -13.327], [3.416, 8.191, -13.301], [2.962, 5.457, -13.247], [1.134, 9.993, -13.292], [7.453, 1.823, -13.238], [6.131, 9.082, -13.261], [1.997, 15.415, -13.224], [0.216, 4.559, -13.218], [5.692, 6.364, -13.218], [0.698, 7.261, -13.243], [2.472, 2.732, -13.169], [4.731, 0.918, -13.187], [5.207, 3.628, -13.158], [7.623, 12.995, -12.288], [4.89, 12.133, -12.228], [4.038, 6.692, -12.174], [2.19, 11.206, -12.162], [3.099, 1.209, -12.12], [1.761, 8.519, -12.14], [4.465, 9.408, -12.145], [0.781, 3.021, -12.109], [7.169, 10.327, -12.124], [2.644, 13.876, -12.153], [5.331, 14.758, -12.127], [6.303, 4.881, -12.091], [0.349, 0.244, -12.072], [1.331, 5.76, -12.109], [3.601, 3.964, -12.016], [6.826, 7.595, -12.025], [5.838, 2.11, -12.018], [0.594, 11.724, -10.432], [3.006, 9.673, -10.412], [0.129, 8.902, -10.333], [4.232, 13.437, -10.3], [3.964, 2.295, -10.241], [7.485, 5.829, -10.267], [0.111, 1.796, -10.22], [0.199, 14.062, -10.186], [3.851, 5.567, -10.137], [5.156, 8.002, -10.011], [5.605, 10.934, -10.032], [5.876, 1.964, -8.892], [1.836, 5.757, -8.938], [2.196, 13.545, -8.934], [2.039, 1.916, -8.864], [6.0, 13.75, -8.755], [5.727, 5.548, -8.672], [1.675, 9.586, -8.554], [5.648, 7.694, -7.642], [5.827, 11.622, -7.689], [1.907, 3.856, -7.52], [2.056, 0.004, -7.488], [1.964, 11.634, -7.462], [5.822, 0.15, -7.405], [1.851, 7.597, -7.425], [5.822, 3.724, -7.36], [3.919, 11.559, -6.179], [3.902, 0.014, -6.079], [3.82, 3.849, -6.122], [3.822, 7.688, -6.139], [-0.002, 11.574, -6.174], [0.088, 0.013, -6.131], [0.055, 3.842, -6.084], [-0.107, 7.702, -6.162], [3.854, 13.488, -4.769], [3.854, 1.927, -4.769], [3.854, 5.781, -4.769], [3.854, 9.634, -4.769], [0.0, 13.488, -4.769], [0.0, 1.927, -4.769], [0.0, 5.781, -4.769], [0.0, 9.634, -4.769], [5.781, 9.634, -3.406], [5.781, 13.488, -3.406], [5.781, 1.927, -3.406], [5.781, 5.781, -3.406], [1.927, 9.634, -3.406], [1.927, 13.488, -3.406], [1.927, 1.927, -3.406], [1.927, 5.781, -3.406], [5.781, 11.561, -2.044], [5.781, 0.0, -2.044], [5.781, 3.854, -2.044], [5.781, 7.708, -2.044], [1.927, 11.561, -2.044], [1.927, 0.0, -2.044], [1.927, 3.854, -2.044], [1.927, 7.708, -2.044], [0.0, 7.708, -0.681], [0.0, 11.561, -0.681], [0.0, 0.0, -0.681], [0.0, 3.854, -0.681], [3.854, 7.708, -0.681], [3.854, 11.561, -0.681], [3.854, 0.0, -0.681], [3.854, 3.854, -0.681], [0.0, 9.634, 0.681], [0.0, 13.488, 0.681], [0.0, 1.927, 0.681], [0.0, 5.781, 0.681], [3.854, 9.634, 0.681], [3.854, 13.488, 0.681], [3.854, 1.927, 0.681], [3.854, 5.781, 0.681], [1.927, 5.781, 2.044], [1.927, 9.634, 2.044], [1.927, 13.488, 2.044], [1.927, 1.927, 2.044], [5.781, 5.781, 2.044], [5.781, 9.634, 2.044], [5.781, 13.488, 2.044], [5.781, 1.927, 2.044], [1.927, 7.708, 3.406], [1.927, 11.561, 3.406], [1.927, 0.0, 3.406], [1.927, 3.854, 3.406], [5.781, 7.708, 3.406], [5.781, 11.561, 3.406], [5.781, 0.0, 3.406], [5.781, 3.854, 3.406], [3.854, 3.854, 4.769], [3.854, 7.708, 4.769], [3.854, 11.561, 4.769], [3.854, 0.0, 4.769], [7.708, 3.854, 4.769], [7.708, 7.708, 4.769], [7.708, 11.561, 4.769], [7.708, 0.0, 4.769], [3.853, 5.771, 6.164], [3.877, 9.636, 6.123], [3.865, 13.489, 6.102], [3.825, 1.938, 6.14], [7.694, 5.799, 6.174], [7.718, 9.611, 6.173], [7.743, 13.489, 6.098], [7.687, 1.917, 6.09], [5.811, 13.502, 7.413], [1.952, 13.48, 7.467], [5.786, 1.989, 7.468], [1.862, 1.956, 7.482], [1.981, 9.57, 7.513], [5.763, 9.58, 7.546], [1.924, 5.796, 7.556], [5.763, 5.751, 7.596], [5.928, 11.614, 8.775], [5.723, 15.401, 8.772], [1.85, 0.016, 8.795], [2.066, 11.544, 8.813], [6.083, 3.798, 8.89], [1.84, 3.838, 8.949], [2.081, 7.69, 8.979], [5.597, 7.72, 9.014], [3.997, 3.614, 9.783], [7.71, 7.843, 10.002], [3.784, 15.366, 10.111], [0.148, 11.634, 10.158], [4.033, 11.637, 10.117], [7.622, 0.021, 10.135], [3.734, 7.663, 10.892], [0.894, 3.829, 11.181], [0.347, 9.701, 11.496], [3.678, 1.877, 11.492], [6.984, 1.789, 11.519], [3.654, 13.487, 11.506], [0.346, 13.575, 11.524], [7.353, 6.16, 11.602], [4.81, 9.982, 11.579], [4.111, 5.05, 11.604], [3.011, 3.574, 13.25], [7.499, 15.358, 13.247], [4.266, 11.69, 13.282], [5.705, 4.515, 13.324], [2.04, 13.513, 13.288], [5.302, 1.741, 13.282], [1.048, 8.046, 13.282], [6.509, 9.873, 13.323], [2.549, 0.86, 13.339], [1.515, 10.73, 13.341], [3.408, 6.304, 13.36], [3.835, 8.912, 13.353], [7.018, 12.603, 13.361], [4.755, 14.386, 13.361], [6.162, 7.158, 13.425], [0.258, 2.633, 13.417], [0.698, 5.343, 13.439], [4.642, 3.249, 14.423], [1.434, 15.025, 14.408], [3.196, 10.475, 14.422], [4.16, 0.526, 14.434], [6.426, 14.112, 14.433], [0.942, 12.288, 14.434], [1.933, 2.328, 14.456], [5.904, 11.385, 14.448], [5.052, 5.959, 14.498], [2.369, 5.048, 14.487], [5.463, 8.677, 14.502], [0.489, 9.566, 14.497], [7.342, 4.146, 14.529], [3.69, 13.214, 14.496], [2.723, 7.77, 14.492], [6.904, 1.408, 14.518], [0.052, 6.861, 14.558], [3.561, 2.043, 15.596], [2.591, 11.999, 15.58], [3.993, 4.727, 15.614], [6.252, 2.934, 15.614], [0.347, 13.824, 15.59], [0.844, 1.094, 15.604], [3.061, 14.734, 15.591], [5.806, 0.213, 15.594], [5.34, 12.905, 15.598], [4.838, 10.194, 15.608], [7.568, 11.097, 15.606], [2.142, 9.282, 15.609], [1.318, 3.825, 15.633], [7.12, 8.383, 15.645], [1.711, 6.559, 15.644], [4.4, 7.466, 15.637], [6.698, 5.636, 15.668], [3.763, 8.967, 17.792], [1.05, 8.062, 17.796], [6.035, 7.155, 17.8], [4.216, 11.692, 17.776], [1.501, 10.788, 17.777], [6.479, 9.885, 17.79], [4.692, 14.408, 17.773], [1.967, 13.504, 17.77], [6.952, 12.6, 17.776], [5.155, 1.703, 17.782], [2.436, 0.809, 17.778], [7.416, 15.311, 17.777], [5.591, 4.421, 17.799], [2.896, 3.516, 17.796], [0.169, 2.61, 17.786], [3.328, 6.234, 17.8], [0.618, 5.33, 17.804], [2.159, 9.279, 19.956], [7.146, 8.371, 19.96], [4.427, 7.466, 19.962], [2.615, 11.998, 19.951], [7.602, 11.092, 19.953], [4.878, 10.185, 19.956], [3.075, 14.716, 19.949], [0.352, 13.81, 19.95], [5.338, 12.904, 19.949], [3.531, 2.019, 19.956], [0.811, 1.114, 19.953], [5.796, 0.208, 19.951], [3.981, 4.742, 19.964], [1.263, 3.834, 19.959], [6.251, 2.927, 19.957], [1.709, 6.558, 19.963], [6.698, 5.649, 19.96], [3.237, 10.484, 21.098], [0.517, 9.578, 21.1], [5.505, 8.671, 21.103], [3.695, 13.203, 21.095], [0.973, 12.296, 21.096], [5.959, 11.39, 21.097], [4.152, 0.506, 21.097], [1.431, 15.015, 21.095], [6.417, 14.109, 21.094], [4.606, 3.226, 21.102], [1.886, 2.32, 21.1], [6.873, 1.413, 21.097], [5.055, 5.95, 21.105], [2.336, 5.042, 21.104], [7.325, 4.134, 21.102], [2.785, 7.765, 21.104], [0.066, 6.857, 21.103], [3.862, 8.971, 22.246], [1.143, 8.063, 22.246], [6.131, 7.156, 22.247], [4.317, 11.689, 22.241], [1.596, 10.783, 22.242], [6.583, 9.877, 22.244], [4.773, 14.408, 22.238], [2.052, 13.502, 22.239], [7.038, 12.596, 22.24], [5.229, 1.712, 22.242], [2.508, 0.805, 22.241], [7.494, 15.314, 22.239], [5.681, 4.434, 22.246], [2.961, 3.527, 22.245], [0.242, 2.62, 22.243], [3.411, 6.249, 22.249], [0.692, 5.342, 22.247], [2.249, 9.28, 24.414], [7.237, 8.373, 24.415], [4.518, 7.466, 24.416], [2.701, 12.002, 24.411], [7.689, 11.094, 24.412], [4.969, 10.188, 24.413], [3.156, 14.722, 24.409], [0.434, 13.816, 24.409], [5.421, 12.908, 24.41], [3.61, 2.027, 24.412], [0.889, 1.121, 24.411], [5.876, 0.214, 24.41], [4.065, 4.746, 24.415], [1.344, 3.841, 24.415], [6.33, 2.933, 24.413], [1.797, 6.56, 24.417], [6.785, 5.653, 24.416], [3.869, 8.962, 26.583], [1.149, 8.056, 26.586], [6.137, 7.149, 26.587], [4.318, 11.687, 26.577], [1.599, 10.778, 26.58], [6.588, 9.869, 26.581], [4.77, 14.411, 26.577], [2.049, 13.503, 26.577], [7.038, 12.594, 26.577], [5.224, 1.716, 26.582], [2.503, 0.81, 26.58], [7.49, 15.319, 26.578], [5.682, 4.433, 26.588], [2.961, 3.528, 26.586], [0.238, 2.622, 26.583], [3.416, 6.243, 26.587], [0.696, 5.339, 26.588], [3.244, 10.478, 27.721], [0.526, 9.57, 27.726], [5.514, 8.662, 27.727], [3.693, 13.203, 27.719], [0.974, 12.294, 27.72], [5.962, 11.386, 27.719], [4.146, 0.511, 27.723], [1.425, 15.019, 27.72], [6.413, 14.112, 27.719], [4.603, 3.229, 27.73], [1.88, 2.323, 27.727], [6.866, 1.418, 27.725], [5.06, 5.944, 27.732], [2.339, 5.038, 27.734], [7.324, 4.134, 27.732], [2.794, 7.755, 27.729], [0.074, 6.85, 27.733], [2.172, 9.269, 28.869], [7.159, 8.363, 28.874], [4.438, 7.455, 28.875], [2.619, 11.994, 28.86], [7.608, 11.085, 28.862], [4.89, 10.175, 28.862], [3.068, 14.72, 28.863], [0.349, 13.811, 28.86], [5.338, 12.902, 28.858], [3.522, 2.026, 28.872], [0.801, 1.119, 28.868], [5.788, 0.212, 28.865], [3.982, 4.74, 28.88], [1.259, 3.834, 28.876], [6.245, 2.931, 28.876], [1.718, 6.55, 28.878], [6.703, 5.645, 28.88], [3.801, 8.95, 31.036], [1.08, 8.04, 31.05], [6.061, 7.139, 31.056], [4.245, 11.66, 31.014], [1.526, 10.756, 31.021], [6.504, 9.859, 31.029], [4.686, 14.403, 31.01], [1.962, 13.49, 31.013], [6.958, 12.583, 31.008], [5.124, 1.728, 31.041], [2.407, 0.823, 31.03], [7.405, 15.323, 31.023], [5.596, 4.432, 31.067], [2.864, 3.538, 31.061], [0.143, 2.63, 31.051], [3.334, 6.242, 31.056], [0.609, 5.332, 31.06]]}}], "notes_on_the_results": {"notes": ["in cells 1, 2 and 3 the two interfaces together are rich in the semiconductor's anions, as the search could choose among a face's endings and add atoms; a real contact with fewer to draw on could have another barrier", "the chemical potentials given are in the middle of the range that the two crystals allow; the search could add or remove atoms at those, as if from a reservoir, and the interface energy includes what that gained; had the two crystals been their only source, with pure elements left over, the same cells would give about 2.1 J/m², or less if those elements reacted in turn"]}, "run_times": ["structure search with the learned potential PET-MAD, 3 runs (236 to 393 atoms): 1,251 to 1,466 s each on 16 vCPUs (AMD EPYC).", "r²SCAN relaxation in our DFT code, 2 runs (288 to 393 atoms): 456 to 560 s each on 60 vCPUs (AMD EPYC).", "r²SCAN single point in our DFT code (288 atoms): 799 s on 60 vCPUs (AMD EPYC).", "r²SCAN relaxation in our DFT code (236 atoms): 394 s on 16 vCPUs (AMD EPYC).", "r²SCAN single point in our DFT code, 2 runs (236 to 393 atoms): 383 to 390 s each on 60 vCPUs (AMD EPYC)."]}